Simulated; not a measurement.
{"formula": "Mg5PdPt6", "space_group": "Immm", "property": "electric field gradients and quadrupole couplings", "method": {"name": "r²SCAN", "program": "our DFT code", "known_error": "These runs use's own PAW data, which differ from the ground state's."}, "notes": ["The gradients are for atoms at rest. Vzz is the tensor's principal value of largest size. A coupling is the size of eQVzz/h, for the isotope's tabulated quadrupole moment Q (Stone, IAEA, INDC(NDS)-0833, 2021). A site's number counts its element's sites in the structure's order.", "Spin–orbit coupling is left out, which can move the gradients at and beside Pt. In our tests it moved some heavy elements' by next to nothing, and Bi's in Bi₂Se₃ by over half."], "caution": "Some of these results are doubtful; see the notes after them.", "structure": {"cell": {"a": 4.076, "b": 7.415, "c": 12.212}, "sites": [["Mg", "2a", 0, 0, 0], ["Mg", "4i", 0, 0, 0.3468], ["Mg", "4j", 0.5, 0, 0.1716], ["Pd", "2d", 0.5, 0, 0.5], ["Pt", "4h", 0, 0.2649, 0.5], ["Pt", "8l", 0, 0.2429, 0.1675]], "relaxed_in": "r²SCAN", "starting_structure": "a calculated one from the Alexandria database"}, "values": {"sites": {"Mg1": {"Vzz_1e21_V_per_m2": 1.18, "asymmetry": 0.45, "isotope": "25Mg", "quadrupole_coupling_size_MHz": 5.69, "highest_NQR_line_MHz": 1.65}, "Mg2": {"Vzz_1e21_V_per_m2": -0.58, "asymmetry": 0.97, "isotope": "25Mg", "quadrupole_coupling_size_MHz": 2.8, "highest_NQR_line_MHz": 0.744}, "Mg3": {"Vzz_1e21_V_per_m2": -0.88, "asymmetry": 0.21, "isotope": "25Mg", "quadrupole_coupling_size_MHz": 4.24, "highest_NQR_line_MHz": 1.26}, "Pd": {"Vzz_1e21_V_per_m2": -3.11, "asymmetry": 0.36, "isotope": "105Pd", "quadrupole_coupling_size_MHz": 49.6, "highest_NQR_line_MHz": 14.5}, "Pt1": {"Vzz_1e21_V_per_m2": -14.1, "asymmetry": 0.89, "Vzz_axis": "along a"}, "Pt2": {"Vzz_1e21_V_per_m2": 22.0, "asymmetry": 0.31, "Vzz_axis": "at 49° to its shortest bond (to Mg)"}}}, "ground_state": {"method": "r²SCAN", "program": "our DFT code", "energy_above_hull_meV_per_atom": 2, "magnetic_order": "none"}, "notes_on_the_results": {"notes": ["By Löwdin's projections in our DFT code, Pt1's d orbitals hold 9.33 electrons, and dxy + dx²−y² − (dxz + dyz)/2 − dz² is +0.05, with z along the axis of Vzz; Pt2's d orbitals hold 9.35 electrons, and dxy + dx²−y² − (dxz + dyz)/2 − dz² is −0.10, with z along the axis of Vzz. These counts move charge from anions to cations, so they compare only between sites with like neighbours, and to about 0.03 electron. A positive imbalance makes Vzz more positive, but uneven p orbitals, which aren't counted, often outweigh it.", "The gradient at Pd, Pt1 and Pt2 is what is left of large parts that cancel. In our repeats of gradients over 0.3 × 10²¹ V/m² that passed our other checks, our DFT code's and VASP's sizes differed by over a quarter at 3 of 36 sites of Pd.", "At Mg1, Mg2, Mg3 and Pd, a coarser mesh of k-points may change the gradient by up to a quarter, or by 0.04 × 10²¹ V/m² where it is small.", "We haven't compared a gradient at Pt1 and Pt2 with measurement, so the known error doesn't cover it.", "Where the asymmetry is near 1, Vzz's sign and axis say little."]}, "run_times": {"this_property": ["Our DFT code, r²SCAN single point with electric field gradients (12 atoms, 1,080 k-points): 78 s on 4 vCPUs (Intel Xeon).", "Our DFT code, r²SCAN single point with electric field gradients on a coarser k-mesh as a check (12 atoms, 480 k-points): 71 s on 4 vCPUs (Intel Xeon).", "Our DFT code, r²SCAN single point (12 atoms, 480 k-points): 38 s on 4 vCPUs (AMD EPYC).", "Together these used 12 vCPU-minutes."]}}